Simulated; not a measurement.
{"series": "Capture at the levels of Os_Ti in tetragonal SrTiO₃", "what_changes": "the charge", "about": "These values are gathered from the members' own records, and the series may have further members that aren't given here. A pair of members is compared in the methods that have both. The methods disagree on it if two put it in opposite orders, each by more than any stated margin, and it's otherwise too close to tell if one is within that margin. Signs are counted likewise. A percentage is null where the mean size is within the margin. Agreement between methods doesn't show that they're right.", "quantities": [{"quantity": "the level above the valence band, in eV", "methods_and_checks": ["DFT, in supercells of 120 to 224 sites, with the screened hybrid HSE06, r²SCAN with 1/ε∞ of exact exchange (DD-r²SCAN), the middle-range hybrid HISS and plain r²SCAN. Each has its own band edges and its own curves, along the line between the two charges' minima. A small v is a vacancy. HSE06's levels passed their lab check, missing 55 measured ones, mostly in Si, Ge and GaN, by 0.13 eV on average (10% of the gap), while HISS's and r²SCAN's failed it. HSE06's differences within a host missed by 0.14 eV, nearly their own mean size, its only three in oxides were about 0.4 eV too shallow, and no gate oxide or silicon nitride was checked."], "members": [{"member": "(+4/+3)", "note": "Its own record has further notes.", "HSE06": 0.74, "DD-r²SCAN": 0.83, "HISS": 0.77, "r²SCAN": 0.44}, {"member": "(+3/+2)", "note": "Its own record has further notes.", "HSE06": 1.06, "DD-r²SCAN": 1.16, "HISS": 1.16, "r²SCAN": 0.68}, {"member": "(+2/+1)", "note": "Its own record has further notes.", "HSE06": 1.29, "DD-r²SCAN": 1.39, "HISS": 1.46, "r²SCAN": 0.86}, {"member": "(+1/0)", "note": "Its own record has further notes.", "HSE06": 2.6, "DD-r²SCAN": 2.83, "HISS": 3.02, "r²SCAN": 1.93}, {"member": "(0/-1)", "note": "Its own record has further notes.", "HSE06": 2.87, "DD-r²SCAN": 3.11, "HISS": 3.45, "r²SCAN": 2.07}, {"member": "(-1/-2)", "note": "Its own record has further notes.", "HSE06": 3.04, "DD-r²SCAN": 3.29, "HISS": 3.79, "r²SCAN": 2.14}], "agreement": {"margin": 0.03, "all methods": {"on_each_member's_sign": {"agree": 6, "disagree": 0}, "on_each_pair's_order": {"agree": 15, "disagree": 0}}, "DD-r²SCAN against HSE06": {"on_each_member's_sign": {"agree": 6, "disagree": 0}, "on_each_pair's_order": {"agree": 15, "disagree": 0}, "mean_difference": 0.168, "mean_absolute_difference_as_percent_of_the_mean_size": 8.7, "mean_absolute_difference_in_changes_between_members_as_percent_of_their_mean_size": 7.4}, "HISS against HSE06": {"on_each_member's_sign": {"agree": 6, "disagree": 0}, "on_each_pair's_order": {"agree": 15, "disagree": 0}, "mean_difference": 0.342, "mean_absolute_difference_as_percent_of_the_mean_size": 17.7, "mean_absolute_difference_in_changes_between_members_as_percent_of_their_mean_size": 29.0}, "r²SCAN against HSE06": {"on_each_member's_sign": {"agree": 6, "disagree": 0}, "on_each_pair's_order": {"agree": 15, "disagree": 0}, "mean_difference": -0.58, "mean_absolute_difference_as_percent_of_the_mean_size": 30.0, "mean_absolute_difference_in_changes_between_members_as_percent_of_their_mean_size": 24.7}}}, {"quantity": "the mean of the two charges' relaxation energies, in eV", "methods_and_checks": ["DFT, in supercells of 120 to 224 sites, with the screened hybrid HSE06, r²SCAN with 1/ε∞ of exact exchange (DD-r²SCAN), the middle-range hybrid HISS and plain r²SCAN. Each has its own band edges and its own curves, along the line between the two charges' minima. A small v is a vacancy. These missed their lab check: 20 in HSE06, mostly in GaN, were too large by 0.17 eV on average (53% of their mean), as an offset and not a factor, though changes within a host were good to 28%."], "members": [{"member": "(+4/+3)", "note": "Its own record has further notes. HSE06's rests on an extended curve.", "HSE06": 0.78, "DD-r²SCAN": 0.77, "HISS": 0.87, "r²SCAN": 0.64}, {"member": "(+3/+2)", "note": "Its own record has further notes.", "HSE06": 0.84, "DD-r²SCAN": 0.83, "HISS": 0.93, "r²SCAN": 0.7}, {"member": "(+2/+1)", "note": "Its own record has further notes.", "HSE06": 0.9, "DD-r²SCAN": 0.89, "r²SCAN": 0.75}, {"member": "(+1/0)", "note": "Its own record has further notes.", "HSE06": 0.83, "DD-r²SCAN": 0.83, "HISS": 0.96}, {"member": "(0/-1)", "note": "Its own record has further notes.", "HSE06": 0.71, "DD-r²SCAN": 0.71, "HISS": 0.83, "r²SCAN": 0.54}, {"member": "(-1/-2)", "note": "Its own record has further notes.", "HSE06": 0.55, "DD-r²SCAN": 0.55, "HISS": 0.62, "r²SCAN": 0.45}]}, {"quantity": "the classical barrier to capturing an electron, in eV, where the level is in the gap and the curves give one under 2.5", "methods_and_checks": ["DFT, in supercells of 120 to 224 sites, with the screened hybrid HSE06, r²SCAN with 1/ε∞ of exact exchange (DD-r²SCAN), the middle-range hybrid HISS and plain r²SCAN. Each has its own band edges and its own curves, along the line between the two charges' minima. A small v is a vacancy. These missed their lab check: half of 16 in HSE06 were 0.12 to 2.3 eV where the measured activation energy is under 0.09, so a high one doesn't show that the real capture is slow."], "members": [{"member": "(+4/+3)", "note": "Its own record has further notes. HSE06's, DD-r²SCAN's, HISS's and r²SCAN's rest on an extended curve."}, {"member": "(+3/+2)", "note": "Its own record has further notes. HSE06's, DD-r²SCAN's, HISS's and r²SCAN's rest on an extended curve."}, {"member": "(+2/+1)", "note": "Its own record has further notes."}, {"member": "(+1/0)", "note": "Its own record has further notes. HSE06's, DD-r²SCAN's and HISS's rest on an extended curve.", "HSE06": 0.0, "DD-r²SCAN": 0.0, "HISS": 0.0, "r²SCAN": 0.03}, {"member": "(0/-1)", "note": "Its own record has further notes.", "HSE06": 0.02, "DD-r²SCAN": 0.0, "HISS": 0.01, "r²SCAN": 0.05}, {"member": "(-1/-2)", "note": "Its own record has further notes.", "HSE06": 0.03, "DD-r²SCAN": 0.0, "HISS": 0.05, "r²SCAN": 0.05}]}, {"quantity": "the classical barrier to capturing a hole, in eV, where the level is in the gap and the curves give one under 2.5", "methods_and_checks": ["DFT, in supercells of 120 to 224 sites, with the screened hybrid HSE06, r²SCAN with 1/ε∞ of exact exchange (DD-r²SCAN), the middle-range hybrid HISS and plain r²SCAN. Each has its own band edges and its own curves, along the line between the two charges' minima. A small v is a vacancy. These missed their lab check: half of 16 in HSE06 were 0.12 to 2.3 eV where the measured activation energy is under 0.09, so a high one doesn't show that the real capture is slow."], "members": [{"member": "(+4/+3)", "note": "Its own record has further notes.", "HSE06": 0.0, "DD-r²SCAN": 0.0, "HISS": 0.0, "r²SCAN": 0.01}, {"member": "(+3/+2)", "note": "Its own record has further notes. HSE06's, DD-r²SCAN's and HISS's rest on an extended curve.", "HSE06": 0.02, "DD-r²SCAN": 0.04, "HISS": 0.02, "r²SCAN": 0.0}, {"member": "(+2/+1)", "note": "Its own record has further notes. HSE06's, DD-r²SCAN's, HISS's and r²SCAN's rest on an extended curve.", "HSE06": 0.05, "DD-r²SCAN": 0.07, "HISS": 0.06, "r²SCAN": 0.0}, {"member": "(+1/0)", "note": "Its own record has further notes."}, {"member": "(0/-1)", "note": "Its own record has further notes. HSE06's, DD-r²SCAN's, HISS's and r²SCAN's rest on an extended curve."}, {"member": "(-1/-2)", "note": "Its own record has further notes. HSE06's is over 2.5. r²SCAN's rests on an extended curve."}]}]}